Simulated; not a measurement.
{"formula": "K2CaRhO4", "space_group": "P2/m", "property": "magnetic ground state among collinear orders", "method": {"name": "r²SCAN", "program": "dft", "known_error": "On oxides and halides that come out as metals without a U in our tests, it told rightly whether a magnet has a net moment or is an antiferromagnet in 25 of 44, and gave moments to 32 of 38 that have no magnetic order. Its competing phases and elements may have used any of our builds. Put on one zero, their energies agreed within 0.13 meV per atom in nine of ten, but about one magnetic run in fifty ended in another state."}, "notes": ["The moments are spins alone, and a site's is that within a sphere whose radius is about 0.4 of its atom's shortest bond. That holds only a third to three quarters of a 4d or 5d ion's spin.", "A label such as O1 counts that element's sites, in the structure's order.", "Without a U, r²SCAN can turn an insulating oxide or halide with moments into a metal.", "r²SCAN can give a metal moments that are too large, or that the real one lacks, and can choose the wrong order."], "caution": "Some of these results are doubtful; see the notes after them.", "values": {"magnetic_order": "ferromagnetic", "kind_of_order_is_decided_in_this_method": false, "net_moment_μB_per_formula_unit": 1.0, "magnetisation_T": 0.1, "site_moments_μB": {"Rh": 0.5, "O1": 0.12, "O2": 0.07}, "spin_polarisation_at_fermi_level_percent": -100, "whole_band_gap_of_the_insulating_spin_eV": 1.46, "list_of_orders": [{"order": "parallel spins", "energy_meV_per_magnetic_atom": 0}, {"order": "spins opposed in none of the Rh–Rh pairs at 3.28 Å, none at 5.66 Å and all at 6.30 Å", "energy_meV_per_magnetic_atom": 0.5}, {"order": "spins opposed in none of the Rh–Rh pairs at 3.28 Å, all at 5.66 Å and none at 6.30 Å", "energy_meV_per_magnetic_atom": 10.3}, {"order": "spins opposed in none of the Rh–Rh pairs at 3.28 Å, all at 5.66 Å and half at 6.30 Å", "energy_meV_per_magnetic_atom": 11.3}, {"order": "spins opposed in all of the Rh–Rh pairs at 3.28 Å, all at 5.66 Å and all at 6.30 Å", "energy_meV_per_magnetic_atom": 40}]}, "structure": {"cell": {"a": 5.661, "b": 3.277, "c": 6.299, "beta": 107.69}, "sites": [["K", "1a", 0, 0, 0], ["K", "1e", 0.5, 0.5, 0], ["Ca", "1f", 0, 0.5, 0.5], ["Rh", "1g", 0.5, 0, 0.5], ["O", "2m", 0.2643, 0, 0.6873], ["O", "2n", 0.3069, 0.5, 0.3246]], "relaxed_in": "r²SCAN", "starting_structure": "a calculated one from the Alexandria database"}, "ground_state": {"method": "r²SCAN", "program": "dft", "energy_above_hull_meV_per_atom": 31}, "notes_on_the_results": {"notes": ["By their coarse meshes of k-points, the list's energies can be several meV off.", "The polarisation is averaged over about 0.1 eV, and is negative since it favours the minority spin.", "The magnetic order is undecided, since the lowest states are too close to rank with confidence. One of them has opposed spins and no net moment, and the values are for another.", "This is the lowest state found from 11 collinear starts. The list's distances and energies, per Rh, are from rougher runs with fewer k-points, on the structure relaxed from parallel spins. With the full k-points, and relaxed only where that promised a gain, the best other state lies 0.9 meV per Rh higher. The list leaves out further states, from +12.8 up.", "It is a half-metal, with its gap in the majority spin.", "The ground state leaves out spin–orbit coupling, which is strong on Rh, and can change or remove the moments, and with them the order and any gap."]}}